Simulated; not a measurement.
{"formula": "Cu3CrTe2S2", "space_group": "Cmm2", "property": "magnetic ground state among collinear orders", "method": {"name": "r²SCAN", "program": "dft", "known_error": "On metals of V to Ni other than oxides and halides in our tests, it told rightly whether a magnet has a net moment or is an antiferromagnet in 82 of 96, made strong magnets' net moments 14% too large on average, and gave moments to 13 of 22 that have no magnetic order. Its competing phases and elements may have used any of our builds. Put on one zero, their energies agreed within 0.13 meV per atom in nine of ten, but about one magnetic run in fifty ended in another state."}, "notes": ["The moments are spins alone, and a site's is that within a sphere whose radius is about 0.4 of its atom's shortest bond.", "A label such as Cu1 counts that element's sites, in the structure's order.", "The values with spin–orbit coupling rest on a further run, with no atom moved and the spins started along c. All the others leave it out.", "Plain r²SCAN's moments in the antiferromagnetic metals that we tested were about right where the measured ones are large, but 1 to 2 μB too high where those are about 2 μB or less. Plain r²SCAN also gives moments, small or large, to many metals that have no magnetic order.", "Without a U, r²SCAN can turn an insulating sulfide or selenide with moments into a metal, as r²SCAN did GaV₄S₈ in our tests, though most such metals had no gap in HSE06 either."], "caution": "Some of these results are doubtful; see the notes after them.", "values": {"magnetic_order": "antiferromagnetic", "kind_of_order_is_decided_in_this_method": true, "net_moment_μB_per_formula_unit": 0.0, "site_moments_μB": {"Cu1": [0.09, -0.09], "Cu2": [0.09, -0.09, 0.0], "Cr": [1.91, -1.91], "Te": [0.1, -0.1], "S": [0.07, -0.07]}, "with_spin_orbit": {"sizes_of_spin_moments_μB": {"Cr": 1.92}}, "without_it_on_the_same_k_points": {"sizes_of_spin_moments_μB": {"Cr": 1.91}}, "list_of_orders": [{"order": "parallel spins", "energy_meV_per_magnetic_atom": 0}, {"order": "the ground state's order (spins opposed in none of the Cr–Cr pairs at 5.64 Å and half at 5.67 Å)", "energy_meV_per_magnetic_atom": 8.3}, {"order": "spins opposed in half of the Cr–Cr pairs at 5.64 Å and none at 5.67 Å", "energy_meV_per_magnetic_atom": 16.7}, {"order": "spins opposed in all of the Cr–Cr pairs at 5.64 Å and none at 5.67 Å", "energy_meV_per_magnetic_atom": 26}]}, "structure": {"cell": {"a": 7.803, "b": 8.114, "c": 5.682}, "sites": [["Cu", "2a", 0, 0, 0], ["Cu", "4c", 0.25, 0.25, 0.4558], ["Cr", "2a", 0, 0, 0.4787], ["Te", "4d", 0.2663, 0, 0.738], ["S", "4e", 0, 0.2206, 0.2518]], "relaxed_in": "r²SCAN", "starting_structure": "a calculated one, made by putting other elements into a structure from the Materials Project or the Crystallography Open Database and relaxing it with the learned potential PET-OMat"}, "ground_state": {"method": "r²SCAN", "program": "dft", "energy_above_hull_meV_per_atom": 116}, "notes_on_the_results": {"notes": ["By their coarse meshes of k-points, the list's energies can be several meV off.", "Spins are opposed in half of the Cr–Cr pairs at 5.63 Å and in none at 5.68 Å. The spins form alternating (110) layers, 5.6 Å apart.", "This is the lowest state found from 12 collinear starts. The list's distances and energies, per Cr, are from rougher runs with fewer k-points, on the structure relaxed from parallel spins. With the two compared states relaxed and with the full k-points, this state lies 7.2 meV per Cr below parallel spins. The list leaves out further states, from +56 up.", "In its magnetic order, a distortion strains the crystal by up to 0.8%, which is averaged out in the structure that is given."]}}